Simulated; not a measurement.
{"formula": "Y3MgIr2PtZn2", "space_group": "Amm2", "property": "plasma frequency and Fermi velocity", "method": {"name": "r²SCAN", "program": "The DFT code and BoltzTraP2 26.3.1", "known_error": "In our tests on 28 metals, its plasma frequencies missed the measured ones by 13% in the median and were mostly too high, most of all in the magnets Fe and FeSn, at 1.7 and 2.6 times the measured."}, "notes": ["BoltzTraP2 interpolated the bands from 210 irreducible k-points. The sums over the Fermi surface are at 300 K, without spin–orbit coupling. The plasma frequency is Drude's, unscreened. All electrons are taken to have one mean free path λ, which isn't calculated. Correlations that make electrons heavier are left out."], "values": {"plasma_frequency_eV": 3.43, "rms_fermi_velocity_1e5_m_per_s": 3.79, "resistivity_times_mean_free_path_1e-16_ohm_m2": 17.2, "lowest_plasma_frequency_eV": 3.01, "highest_plasma_frequency_eV": 4.04, "resistivity_times_mean_free_path_along_best_axis_1e-16_ohm_m2": 12.3, "resistivity_times_mean_free_path_along_worst_axis_1e-16_ohm_m2": 23.4}, "structure": {"cell": {"a": 3.921, "b": 12.486, "c": 7.193}, "sites": [["Y", "2a", 0, 0, 0], ["Y", "4d", 0, 0.2106, 0.3958], ["Mg", "2b", 0.5, 0, 0.358], ["Ir", "4e", 0.5, 0.1659, 0.1013], ["Pt", "2a", 0, 0, 0.6064], ["Zn", "4e", 0.5, 0.1278, 0.7213]], "relaxed_in": "r²SCAN", "starting_structure": "a calculated one from the Open Quantum Materials Database"}, "ground_state": {"method": "r²SCAN", "program": "dft", "energy_above_hull_meV_per_atom": 8, "magnetic_order": "none"}, "notes_on_the_results": {"notes": ["The plasma frequency is 4.04 eV along a, 3.15 along c and 3.01 along b, with a root mean square of 3.43. On their own k-mesh, these sums have 0.61 states per eV and atom at the Fermi level.", "The resistivity times λ is 12.3 × 10⁻¹⁶ Ω m² along a, 19.9 along c and 23.4 along b, with a harmonic mean of 17.2."]}, "run_times": {"this_property": ["r²SCAN single point with band energies (9 atoms, 240 k-points, bands at 80 k-points): 34 s on 4 vCPUs (AMD EPYC).", "r²SCAN single point with band energies, 2 runs (9 atoms, 240 k-points): 13 s (bands at 210 k-points) and 22 s (bands at 320 k-points) on 16 vCPUs (AMD EPYC).", "BoltzTraP2, band interpolation and Boltzmann transport, 2 runs (9 atoms, 6 bands): 6 s (80 irreducible k-points) and 6 s (210 irreducible k-points) on 4 vCPUs (AMD EPYC).", "Together these used 12 vCPU-minutes."]}}